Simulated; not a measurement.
{"material": "amorphous Ta₂O₅", "defect": "Si in place of O", "method": "These results are calculated by density functional theory, in the hybrid HSE06 unless a key names another functional. The film is modelled by 6 periodic cells, with no surface, which were chosen from 8 for a low energy and a wide gap. First the learned potential PET-MAD-S 1.6 quenched them from the melt at about 70 K/ps, with springs to keep hot anions from pairing. r²SCAN then aged each by keeping whichever of over 100 local disturbances lowered it, and r²SCAN+rVV10 relaxed it to zero stress. Plain r²SCAN then relaxed its atoms once more. Each site is a random O atom of a cell. The film only relaxes about the defect, and isn't melted or annealed with it, so an impurity that was there during growth may be bonded otherwise. Our plane-wave PAW DFT code relaxed each charge at fixed volume and spin, first in r²SCAN (500 eV) from distorted starts and from the neighbouring charges' structures, and then in HSE06 (450 eV) from the best of those, at Γ. Spin–orbit coupling and zero-point motion are left out. Charged cells have Kumagai and Oba's correction, and vertical levels that of Gake et al., both in our own code, with the film's dielectric constants from perturbation theory in r²SCAN, at Γ in one to three of its cells.", "known_error": "In our tests, mostly on vacancies, H and main-group guests in oxides and nitrides, a site's thermodynamic level in HSE06 moved by 0.05 eV in VASP at the same structures (root mean square), by 0.2 in a cell four times as large, and by 0.2 with 60% more starts, which moved a mean of six sites by 0.1. Most hardly moved, and a few by 1 eV or more. Those starts moved HSE06's vertical levels by 0.4 eV, and formation energies in both HSE06 and r²SCAN by 0.2, apart from two sites in Si₃N₄. Where we compared them, HSE06's gaps of such cells lay from about 1.5 eV under measured ones (SiO₂ and AlN) to about 1 over (Nb₂O₅), so whether a level near an edge is in a real film's gap isn't settled.", "check_against_measurements": "In HSE06, eleven vertical levels in amorphous oxides were 0.9 eV from measured absorption, photoemission and detrapping energies (root mean square), which misses our bar of 0.6, though an absorption also has the attraction that these leave out. The error in a change was 1.2 eV, against 2.1 for predicting none. HSE06's thermodynamic levels in two silicate glasses failed against redox potentials in melts: under 80% of pairs were in order, and changes were worse than predicting none. A melt compensates each charge and these cells don't, and the errors follow the defect's charge, by about 1 eV for each unit.", "definitions": "A level is the Fermi level at which two relaxed charges are equal in energy, whatever barrier lies between them. A vertical level keeps the atoms of its first charge, and has no attraction between electron and hole. Each method's edges are its own highest filled and lowest empty levels of the same cell with nothing added. They can be tail states, and they and the film's own traps can lie on the miscoordinated atoms that a fast quench leaves. U is the level at which a charge gains an electron less that at which it loses one. It is given only at sites where every carrier is on or beside the defect, so its mean needn't be the difference of the mean levels. A carrier counts as spread if under about half of it lies in a sphere of 15 atoms' volume. So small a cell can't hold a shallow, hydrogen-like state. A state with no unpaired electron is spin-restricted. Each method has its own state of each charge, which is the lowest that it found, except that one with a spread carrier has to be 0.7 eV lower to count, and one with a carrier trapped elsewhere 0.5 eV. Charges that weren't tried can be lower, as the film itself can trap further carriers. A bond is any contact within 0.45 Å of the covalent radii's sum that no third atom bridges at over 80°. Formation energies have the Fermi level at the method's own valence edge, and exchange atoms with Si and O₂ molecules. They leave out what the glass itself gained, where undoing the defect shows a gain. An atom's spin or share is that in its Voronoi cell.", "charges_tried": ["+2", "+1", "0", "−1", "−2"], "site": "4 of 6", "place_angstrom": [6.18, 9.3, 5.57], "bonds_of_the_O_that_was_there_in_r2scan": "Ta at 2.03, Ta at 2.03, Ta at 2.07 Å", "the_host_cells_atoms_by_number_of_bonds_in_r2scan": {"O": {"2": 60, "3": 15}, "Ta": {"4": 1, "5": 14, "6": 14, "7": 1}}, "structure_before_relaxing_made_from_the_r2scan_host": {"lattice_angstrom": [[11.385, -0.149, 0.019], [-0.15, 11.592, -0.033], [0.018, -0.032, 11.585]], "positions_angstrom": {"O1": [10.08, 2.67, 7.03], "O2": [6.6, 0.81, 3.03], "O3": [1.36, 6.99, 7.25], "O4": [3.78, 0.42, 7.86], "O5": [0.48, 7.33, 9.8], "O6": [8.26, 4.22, 11.68], "O7": [0.49, 2.14, 9.58], "O8": [6.89, 9.37, 9.47], "O9": [7.6, 3.61, 7.08], "O10": [2.51, 10.36, 0.51], "O11": [4.69, 9.65, 7.81], "O12": [7.02, 8.35, 1.96], "O13": [11.04, 9.82, 5.12], "O14": [7.84, -1.3, 3.63], "O15": [6.3, 3.47, 1.63], "O16": [4.39, 12.11, 4.33], "O17": [3.3, 6.65, 11.03], "O18": [7.62, 5.57, 5.23], "O19": [2.9, 8.93, 9.8], "O20": [3.16, 3.26, 3.51], "O21": [10.96, 4.2, 2.57], "O22": [5.86, 11.61, 6.14], "O23": [5.0, 9.76, 3.15], "O24": [5.49, 5.91, 6.39], "O25": [0.71, 3.21, 4.6], "O26": [2.99, 5.38, 8.45], "O27": [10.39, 6.23, 0.28], "O28": [1.05, 8.03, 0.74], "O29": [7.23, 1.32, 10.94], "O30": [9.91, 0.61, 10.91], "O31": [1.83, 5.92, 3.08], "O32": [3.13, 7.97, 2.15], "O33": [2.7, 1.44, 5.53], "O34": [10.83, 11.57, 8.2], "O35": [8.93, 3.02, 9.53], "O36": [5.44, 6.15, 1.56], "O37": [9.92, 4.56, 5.12], "O38": [10.57, 9.06, 7.38], "O39": [4.81, 8.71, 12.05], "O40": [4.74, -0.13, -0.85], "O41": [8.76, 2.34, 4.22], "O42": [1.4, 4.73, 10.34], "O43": [5.26, 4.44, 10.68], "O44": [5.44, 7.28, 4.06], "O45": [7.19, 8.03, 7.38], "O46": [10.53, 6.99, 5.65], "O47": [8.61, 5.39, 2.57], "O48": [8.7, 2.24, 1.59], "O49": [7.46, 10.57, 0.38], "O50": [10.63, 3.26, 0.09], "O51": [1.69, 3.47, 1.33], "O52": [5.51, 6.9, 9.08], "O53": [4.97, 2.94, 6.67], "O54": [10.93, 4.89, 8.23], "O55": [8.29, 5.77, 8.56], "O56": [1.56, 8.15, 4.63], "O57": [6.59, 11.63, 8.61], "O58": [1.82, 9.71, 7.11], "O59": [1.99, 11.42, 9.68], "O60": [3.05, 2.33, 10.8], "O61": [9.18, 7.98, 10.01], "O62": [1.12, 0.97, 0.16], "O63": [9.67, 8.7, 1.1], "O64": [7.14, 6.5, 11.04], "O65": [0.72, 9.73, 2.76], "O66": [3.63, 1.03, 1.75], "O67": [6.24, 3.42, 4.28], "O68": [1.26, 0.86, 3.19], "O69": [10.63, 0.6, 5.22], "O70": [8.32, 10.63, 6.8], "O71": [10.82, 6.96, 3.08], "O72": [11.19, 9.85, 10.6], "O73": [8.25, 7.74, 4.51], "O74": [9.77, 11.05, 2.4], "Ta75": [10.14, 10.75, 6.67], "Ta76": [4.39, 1.2, 6.33], "Ta77": [9.17, 4.08, 8.09], "Ta78": [6.02, 10.81, 4.24], "Ta79": [3.07, 0.58, 0.01], "Ta80": [1.41, 4.15, 3.03], "Ta81": [7.3, 2.46, 2.95], "Ta82": [11.18, 10.98, 3.55], "Ta83": [1.27, 3.03, 11.06], "Ta84": [6.26, 4.25, 5.96], "Ta85": [4.24, 5.78, 9.75], "Ta86": [8.92, 2.14, 11.29], "Ta87": [6.42, 4.98, 0.48], "Ta88": [9.8, 4.78, 1.17], "Ta89": [3.02, 1.44, 3.56], "Ta90": [6.43, 11.18, 10.41], "Ta91": [1.08, 5.91, 8.8], "Ta92": [5.16, 7.96, 2.25], "Ta93": [10.33, 2.7, 5.2], "Ta94": [8.29, 9.75, 1.81], "Ta95": [1.19, 7.81, 2.8], "Ta96": [0.49, 8.29, 6.22], "Ta97": [10.72, 8.1, 11.14], "Ta98": [2.96, 10.22, 8.42], "Ta99": [6.54, 9.98, 7.49], "Ta100": [7.51, 7.32, 9.38], "Ta101": [2.94, 8.55, 11.71], "Ta102": [0.22, 0.26, 10.04], "Ta103": [6.63, 7.31, 5.51], "Ta104": [9.4, 6.22, 4.26], "Si105": [6.18, 9.3, 5.57]}}, "gap_in_hse06_ev": 5.05, "gap_in_r2scan_ev": 3.94, "levels": [{"charges": "+2/+1", "above_valence_edge_in_hse06_ev": 3.9, "below_conduction_edge_in_hse06_ev": 1.15, "above_valence_edge_in_r2scan_ev": 3.07}, {"charges": "+1/0", "above_valence_edge_in_hse06_ev": 3.71, "below_conduction_edge_in_hse06_ev": 1.34, "above_valence_edge_in_r2scan_ev": 2.94}, {"charges": "0/−1", "above_valence_edge_in_hse06_ev": 4.67, "below_conduction_edge_in_hse06_ev": 0.38, "above_valence_edge_in_r2scan_ev": 3.86, "notes_on_hse06": ["Here the spin changes on the atoms beside the Si, and hardly on the Si itself."]}, {"charges": "−1/−2", "above_valence_edge_in_hse06_ev": 4.34, "below_conduction_edge_in_hse06_ev": 0.71, "above_valence_edge_in_r2scan_ev": 3.45, "notes_on_hse06": ["Here the spin changes on the atoms beside the Si, and hardly on the Si itself."]}, {"charges": "+2/0", "above_valence_edge_in_hse06_ev": 3.81, "below_conduction_edge_in_hse06_ev": 1.25, "above_valence_edge_in_r2scan_ev": 3.0}, {"charges": "0/−2", "above_valence_edge_in_hse06_ev": 4.5, "below_conduction_edge_in_hse06_ev": 0.55, "above_valence_edge_in_r2scan_ev": 3.66}], "vertical_levels": [{"from_charge": "+1", "to_charge": "+2", "above_valence_edge_in_hse06_ev": 2.23, "below_conduction_edge_in_hse06_ev": 2.82}, {"from_charge": "+1", "to_charge": "0", "above_valence_edge_in_hse06_ev": 4.58, "below_conduction_edge_in_hse06_ev": 0.47}, {"from_charge": "0", "to_charge": "+1", "above_valence_edge_in_hse06_ev": 2.79, "below_conduction_edge_in_hse06_ev": 2.27}, {"from_charge": "−1", "to_charge": "0", "above_valence_edge_in_hse06_ev": 3.78, "below_conduction_edge_in_hse06_ev": 1.27}, {"from_charge": "−2", "to_charge": "−1", "above_valence_edge_in_hse06_ev": 2.99, "below_conduction_edge_in_hse06_ev": 2.06}], "u_by_charge_in_hse06_ev": {"+1": -0.19, "0": 0.96, "−1": -0.33}, "states_in_hse06": [{"charge": "+2", "unpaired_electrons": 0, "carriers": "on or beside the defect", "lowest_of_the_charges_tried_at_fermi_levels": "below 3.81 eV", "formation_energy_in_r2scan_ev": 1.58, "correction_included_in_hse06_ev": 0.41, "bonds_of_the_added_Si": "O at 1.76, O at 1.83 Å", "new_bonds_between_anions": ["O23–Si105 at 1.83 Å", "O44–Si105 at 1.76 Å"], "other_minima": [{"uncorrected_energy_over_this_in_hse06_ev": 0.13, "unpaired_electrons": 0}, {"uncorrected_energy_over_this_in_hse06_ev": 0.93, "unpaired_electrons": 2, "carriers": "some trapped elsewhere in the film"}], "unpaired_electrons_tried_in_either_method": [0, 2], "starts": {"HSE06": 3, "r²SCAN": 15}, "largest_force_ev_per_angstrom": 0.018, "relaxed_positions_of_atoms_that_moved_over_0.15_angstrom": {"O2": [6.72, 0.78, 2.89], "O3": [1.21, 6.89, 7.21], "O12": [6.97, 8.47, 2.09], "O16": [4.54, 12.34, 4.29], "O23": [4.94, 9.78, 3.45], "O44": [5.21, 7.48, 4.25], "O48": [8.76, 2.41, 1.58], "O54": [10.86, 4.9, 8.38], "Ta78": [6.14, 11.01, 4.24], "Si105": [4.38, 8.87, 4.94]}}, {"charge": "+1", "unpaired_electrons": 1, "carriers": "on or beside the defect", "formation_energy_in_r2scan_ev": 4.65, "correction_included_in_hse06_ev": 0.13, "bonds_of_the_added_Si": "O at 1.77, Ta at 2.75, Ta at 2.88 Å", "new_bonds_between_anions": ["O11–Si105 at 1.77 Å"], "atoms_with_most_spin": [{"atom": "Si105", "spin": 0.48}, {"atom": "Ta103", "spin": 0.13, "from_the_added_atom_angstrom": 2.8, "bonds": "O at 1.88, O at 1.94, O at 2.00, O at 2.02, O at 2.03, Si at 2.75 Å"}, {"atom": "Ta78", "spin": 0.1, "from_the_added_atom_angstrom": 2.9, "bonds": "O at 1.82, O at 1.84, O at 2.03, O at 2.05, O at 2.06, Si at 2.88 Å"}], "other_minima": [{"uncorrected_energy_over_this_in_hse06_ev": 0.14, "unpaired_electrons": 1}], "unpaired_electrons_tried_in_either_method": [1, 3], "starts": {"HSE06": 2, "r²SCAN": 15}, "largest_force_ev_per_angstrom": 0.047, "relaxed_positions_of_atoms_that_moved_over_0.15_angstrom": {"O2": [6.69, 0.74, 2.92], "O11": [4.67, 9.58, 7.57], "O14": [7.79, -1.41, 3.72], "O16": [4.53, 12.31, 4.28], "Si105": [4.56, 9.05, 5.89]}}, {"charge": "0", "unpaired_electrons": 0, "carriers": "on or beside the defect", "lowest_of_the_charges_tried_at_fermi_levels": "above 3.81 eV and below 4.50 eV", "formation_energy_in_r2scan_ev": 7.58, "bonds_of_the_added_Si": "O at 1.83, Ta at 2.58, Ta at 2.70 Å", "new_bonds_between_anions": ["O11–Si105 at 1.83 Å"], "other_minima": [{"uncorrected_energy_over_this_in_hse06_ev": 0.77, "unpaired_electrons": 2, "carriers": "some trapped elsewhere in the film"}], "unpaired_electrons_tried_in_either_method": [0, 2], "starts": {"HSE06": 2, "r²SCAN": 23}, "largest_force_ev_per_angstrom": 0.02, "relaxed_positions_of_atoms_that_moved_over_0.15_angstrom": {"O2": [6.71, 0.74, 2.92], "O11": [4.71, 9.64, 7.56], "O14": [7.73, -1.45, 3.72], "O16": [4.53, 12.29, 4.26], "O23": [5.01, 9.8, 2.91], "O24": [5.44, 5.77, 6.35], "O33": [2.75, 1.3, 5.54], "Ta99": [6.68, 10.04, 7.5], "Si105": [4.66, 9.03, 5.84]}}, {"charge": "−1", "unpaired_electrons": 1, "carriers": "on or beside the defect", "formation_energy_in_r2scan_ev": 11.44, "correction_included_in_hse06_ev": -0.02, "bonds_of_the_added_Si": "O at 1.83, Ta at 2.60, Ta at 2.73 Å", "new_bonds_between_anions": ["O11–Si105 at 1.83 Å"], "atoms_with_most_spin": [{"atom": "Ta99", "spin": 0.55, "from_the_added_atom_angstrom": 2.7, "bonds": "O at 2.00, O at 2.02, O at 2.04, O at 2.08, O at 2.16, O at 2.23 Å"}], "other_minima": [{"uncorrected_energy_over_this_in_hse06_ev": 0.41, "unpaired_electrons": 1}], "unpaired_electrons_tried_in_either_method": [1], "starts": {"HSE06": 2, "r²SCAN": 17}, "largest_force_ev_per_angstrom": 0.016, "relaxed_positions_of_atoms_that_moved_over_0.15_angstrom": {"O11": [4.63, 9.6, 7.63], "O14": [7.75, -1.43, 3.67], "O16": [4.51, 12.25, 4.26], "O23": [5.02, 9.78, 2.93], "O24": [5.41, 5.77, 6.31], "O70": [8.43, 10.73, 6.84], "Ta99": [6.66, 9.98, 7.36], "Si105": [4.63, 9.03, 5.89]}}, {"charge": "−2", "unpaired_electrons": 0, "lowest_of_the_charges_tried_at_fermi_levels": "above 4.50 eV", "formation_energy_in_r2scan_ev": 14.89, "correction_included_in_hse06_ev": 0.07, "bonds_of_the_added_Si": "Ta at 2.54, Ta at 2.58, Ta at 2.65, Ta at 3.15 Å", "other_minima": [{"uncorrected_energy_over_this_in_hse06_ev": 0.22, "unpaired_electrons": 0}], "unpaired_electrons_tried_in_either_method": [0], "starts": {"HSE06": 2, "r²SCAN": 10}, "largest_force_ev_per_angstrom": 0.033, "relaxed_positions_of_atoms_that_moved_over_0.15_angstrom": {"O2": [6.73, 0.79, 2.9], "O8": [7.18, 9.27, 9.54], "O11": [5.07, 10.08, 8.93], "O13": [11.16, 9.89, 5.19], "O14": [7.74, -1.41, 3.67], "O16": [4.55, 12.3, 4.23], "O22": [6.1, 11.71, 6.1], "O23": [5.02, 9.79, 2.97], "O24": [5.39, 5.81, 6.33], "O33": [2.75, 1.21, 5.55], "O40": [4.82, 0.11, -0.63], "O44": [5.5, 7.23, 3.92], "O48": [8.77, 2.4, 1.58], "O57": [6.97, 11.64, 8.7], "O58": [1.97, 9.6, 7.19], "O61": [9.29, 7.77, 10.0], "O73": [8.13, 7.75, 4.62], "Ta76": [4.52, 1.07, 6.32], "Ta90": [6.39, 11.03, 10.33], "Ta98": [3.14, 10.24, 8.48], "Ta103": [6.43, 7.33, 5.57], "Ta104": [9.33, 6.31, 4.38], "Si105": [4.75, 9.25, 5.97]}}]}